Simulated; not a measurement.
{"formula": "FeSb2S4", "space_group": "Pnma", "property": "altermagnetism and spin splitting", "method": {"name": "r²SCAN", "program": "dft", "known_error": "Its classing of a given order agreed with a second analysis for all 137 antiferromagnets in our tests, so it is as sure as the calculated order and structure."}, "notes": ["These values belong to the calculated collinear order, which may well not be the real one, and another order would have others.", "The values leave out spin–orbit coupling.", "The remaining notes are on the crystal's structure and ground state.", "r²SCAN can choose the wrong magnetic order, or give one to a crystal that really has none."], "caution": "The crystal's structure or ground state is in some doubt; see the notes after the results.", "structure": {"cell": {"a": 11.589, "b": 3.753, "c": 14.387}, "sites": [["Fe", "4c", 0.1818, 0.25, 0.1656], ["Sb", "4c", 0.0386, 0.25, 0.6183], ["Sb", "4c", 0.3576, 0.25, 0.4392], ["S", "4c", 0.0737, 0.25, 0.3077], ["S", "4c", 0.201, 0.25, 0.7257], ["S", "4c", 0.2711, 0.25, 0.0081], ["S", "4c", 0.4506, 0.25, 0.5951]], "relaxed_in": "r²SCAN", "starting_structure": "a measured one from the Crystallography Open Database"}, "values": {"is_altermagnet": false, "largest_spin_moment_within_a_sphere_μB": 3.37, "best_other_order_less_best_altermagnet_meV_per_magnetic_atom": -23}, "ground_state": {"method": "r²SCAN", "program": "dft", "energy_above_hull_meV_per_atom": 37, "magnetic_order": "antiferromagnetic"}, "notes_on_the_results": {"notes": ["In the calculated order, spins are opposed in all of the Fe–Fe pairs at 3.75 Å. The real crystal's pattern can be another.", "It isn't an altermagnet, since a translation takes one spin's atoms to the other's, which makes the two spins' bands the same at every k-point. Of the orders that were searched, the best altermagnet lies 23 meV per Fe higher. That compares the best order of each sort on the structure and k-points of the search's rougher runs, and so leaves out what each gains by relaxing.", "The remaining notes are on the crystal's structure and ground state.", "Without a U, the gap in r²SCAN of a compound with moments on an open d shell can be several times too narrow."]}}